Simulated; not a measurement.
{"material": "amorphous Sb₁₇Si₁₁Te₅₀.₄S₂₁.₆", "family": "chalcogenide glasses", "design": {"Ge": 0, "As": 0, "Sb": 17, "Si": 11, "Ga": 0, "chalcogens": {"Te": 70, "S": 30}}, "nominal_atomic_percent": {"Sb": 17, "Si": 11, "Te": 50.4, "S": 21.6}, "method": "One small cell of this glass, which a learned potential quenched from the melt. r²SCAN-D3 in the DFT code relaxed the atoms without spin, in a cell whose volume the potential had set, and HSE06 was run on the result. A gap lies between a cell's highest filled and lowest empty levels at Γ. The gap without tail states leaves about four orbitals per hundred atoms out of each band. The formation energy is from the elements' crystals, with no correction. The quench is many orders of magnitude faster than any real melt's, and the glass has no hydrogen or pores, so a deposited film may be denser or lighter. This composition may crystallise or unmix when it is really melted. In tests r²SCAN-D3 lowered the potential's resting cells by 20 to 75 meV/atom, so the potential's structures are approximate. No glass with Sb and without Ge was compared with measurements. In such selenides this potential has given Sb four Se at 2.72 Å, where measured Ge–Ga–Sb–Se glasses have three at 2.58 Å, so this network may be its artefact.", "check_against_measurements": "None of these values has been checked against measurements.", "atoms_in_the_cell": {"S": 17, "Sb": 14, "Si": 9, "Te": 40}, "shows_crystalline_order": false, "formation_energy_ev_per_atom": -0.142, "r2scan_gap_ev": 0.647, "r2scan_gap_without_tail_states_ev": 1.263, "hse06_gap_ev": 0.874, "hse06_gap_without_tail_states_ev": 1.627, "relaxation": {"converged": true, "steps": 23, "energy_change_ev": -2.75, "largest_force_left_ev_per_angstrom": 0.053}, "structure_from_the_learned_potential": {"cubic_cell_side_angstrom": 13.885, "positions_angstrom": {"S": [[1.733, 6.487, 12.904], [5.834, 2.68, 4.647], [4.37, 13.705, 4.098], [4.503, 11.81, 11.836], [7.168, 0.466, 2.076], [12.24, 13.589, 5.092], [5.982, 8.501, 13.556], [9.528, 8.746, 5.734], [5.043, 5.312, 12.177], [10.983, 5.268, 7.352], [3.273, 8.093, 10.544], [4.402, 2.122, 1.368], [13.786, 8.907, 10.986], [6.415, 11.06, 5.285], [6.797, 0.123, 6.768], [2.067, 9.919, 13.459], [4.415, 11.619, 8.175]], "Sb": [[11.098, 8.309, 7.588], [4.665, 7.118, 1.359], [9.112, 9.775, 13.719], [13.004, 1.226, 2.061], [11.11, 9.532, 4.025], [5.61, 0.318, 0.149], [9.603, 0.135, 13.339], [0.722, 1.094, 11.922], [13.455, 11.399, 5.534], [9.386, 5.253, 5.404], [4.183, 13.537, 9.889], [5.36, 8.826, 5.323], [1.772, 8.817, 3.553], [12.967, 4.391, 6.102]], "Si": [[5.465, 1.341, 3.031], [5.1, 0.968, 5.737], [3.212, 6.108, 11.386], [6.235, 11.951, 7.187], [0.004, 0.849, 5.828], [2.47, 11.735, 12.348], [12.369, 8.792, 12.618], [6.451, 6.95, 12.222], [1.726, 8.423, 11.984]], "Te": [[1.039, 6.026, 7.587], [7.356, 2.048, 12.486], [9.971, 2.494, 5.064], [7.802, 10.621, 2.284], [13.15, 7.896, 5.601], [10.365, 7.95, 11.342], [7.488, 4.275, 1.211], [1.72, 13.43, 0.174], [6.94, 0.902, 9.945], [8.61, 5.802, 12.993], [13.037, 7.402, 0.802], [2.472, 4.29, 9.814], [6.811, 7.897, 9.912], [3.293, 2.273, 11.693], [3.4, 1.679, 7.438], [2.75, 9.549, 6.087], [11.53, 3.985, 13.278], [13.229, 2.189, 7.845], [12.008, 11.08, 8.368], [0.178, 3.228, 0.286], [0.601, 11.39, 2.877], [2.448, 5.731, 3.524], [9.854, 12.129, 3.226], [1.21, 12.456, 10.27], [8.215, 5.562, 9.4], [11.676, 11.026, 13.616], [3.366, 5.511, 6.062], [8.008, 11.03, 8.714], [6.912, 6.375, 2.953], [11.093, 0.319, 10.955], [4.436, 9.614, 2.661], [7.088, 4.802, 7.013], [10.719, 2.901, 2.435], [0.908, 2.317, 3.975], [9.889, 12.554, 7.395], [9.975, 2.643, 9.883], [10.548, 7.468, 2.02], [12.086, 4.334, 10.582], [7.932, 11.988, 12.383], [1.71, 13.084, 6.603]]}}, "structure_relaxed_by_dft": {"cubic_cell_side_angstrom": 13.885, "positions_angstrom": {"S": [[1.946, 6.569, 12.938], [5.932, 2.589, 4.692], [4.355, 13.71, 4.036], [4.442, 11.907, 11.903], [6.984, 0.605, 1.873], [12.274, 13.532, 5.204], [5.89, 8.537, 13.404], [9.662, 8.538, 6.903], [5.052, 5.319, 12.046], [11.166, 5.41, 7.699], [3.395, 8.148, 10.476], [4.234, 2.437, 1.558], [0.138, 8.763, 10.748], [6.54, 10.974, 5.402], [6.709, 0.046, 6.854], [2.041, 9.925, 13.428], [4.448, 11.39, 8.262]], "Sb": [[11.748, 8.492, 8.094], [4.922, 7.181, 1.492], [9.28, 9.664, 13.245], [12.977, 0.823, 2.539], [11.372, 9.626, 3.753], [5.061, 0.7, 13.861], [9.371, 0.294, 13.27], [0.708, 1.106, 12.201], [13.36, 11.259, 5.465], [9.898, 6.247, 5.754], [4.022, 13.561, 9.854], [5.221, 8.912, 5.116], [1.624, 8.307, 3.622], [12.922, 4.207, 6.322]], "Si": [[5.415, 1.395, 2.999], [5.058, 0.914, 5.723], [3.256, 6.155, 11.258], [6.212, 11.866, 7.305], [0.099, 0.693, 6.067], [2.421, 11.792, 12.402], [12.415, 8.755, 12.157], [6.408, 6.994, 12.068], [1.877, 8.448, 11.932]], "Te": [[1.043, 6.221, 7.778], [7.224, 2.092, 12.387], [10.357, 3.018, 5.363], [7.865, 11.024, 1.533], [13.202, 7.389, 5.056], [10.527, 7.96, 10.72], [7.508, 4.621, 1.118], [1.721, 13.362, 0.395], [6.765, 1.233, 9.796], [8.585, 5.852, 12.766], [12.905, 7.22, 0.257], [2.247, 4.47, 9.688], [6.858, 7.9, 9.785], [3.345, 2.106, 11.697], [3.253, 1.524, 7.309], [2.607, 9.343, 6.053], [11.336, 3.523, 13.8], [13.367, 1.986, 8.126], [12.013, 11.403, 8.513], [0.047, 2.965, 0.687], [13.634, 10.804, 2.597], [3.008, 5.673, 3.777], [9.707, 12.091, 3.158], [1.15, 12.475, 10.355], [7.671, 5.288, 9.215], [11.773, 11.034, 13.046], [3.414, 5.434, 6.487], [8.104, 11.28, 8.907], [7.286, 6.671, 2.959], [10.854, 0.245, 10.906], [4.409, 9.742, 2.542], [7.263, 5.441, 6.546], [10.462, 2.151, 2.785], [0.814, 2.254, 4.198], [9.882, 12.479, 7.186], [10.093, 2.742, 10.037], [10.557, 7.761, 1.572], [12.183, 4.132, 11.156], [7.769, 12.024, 12.378], [1.778, 12.78, 6.446]]}}, "run_times": ["a learned potential's quench at 0.5 K/ps in LAMMPS, 4 melts to a run, 4 runs (399 to 401 atoms): 4,124 to 4,198 s each on 4 vCPUs (Intel Xeon).", "a learned potential's quench of 6 small cells in LAMMPS (80 atoms): 202 s on 4 vCPUs (AMD EPYC).", "r²SCAN-D3 relaxation, 6 runs (80 to 83 atoms): 235 to 531 s each on 16 vCPUs (AMD EPYC, Intel Xeon).", "r²SCAN-D3 single point, 6 runs (80 to 83 atoms): 10 to 37 s each on 16 vCPUs (AMD EPYC, Intel Xeon).", "HSE06 single point, 6 runs (80 to 83 atoms): 29 to 74 s each on 16 vCPUs (AMD EPYC, Intel Xeon)."]}